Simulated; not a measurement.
{"material": "amorphous SiO₂/largely crystalline HfO₂ with an oxide layer of 75% Sc and 25% P", "family": "dipole layers between amorphous silica and largely crystalline hafnia", "design": {"dopant": "P", "codopant": "Sc", "share": 75}, "added_cations_1e14_per_cm2": {"P": 1.81, "Sc": 5.44}, "method": "Learned potentials made this structure. NEP89 quenched the two films, and PET-MAD relaxed them, and then, with every mass set to 25 u, melted the middle of the stack at 5000 K, held it at 3200 K for 4.5 ps, cooled it to 1400 K in 9 ps and then to 100 K, and relaxed it. r²SCAN at 500 eV (PAW, Γ point, dipole correction) then relaxed it for up to 12 steps, towards 0.12 eV/Å. Atoms tagged 0 stayed where the potentials put them, and those tagged 2 moved as one body. The undoped stacks' and crystalline oxides' values were calculated beforehand in the DFT code, with the same PAW files. A threshold shift is the vacuum step of a blank, which is the same stack with a layer of HfO₂, less this stack's. In trials with P alone, no chain of bonds joined the silica to the hafnia in 3 of 16 cells. The shift of such a cell is that of two separate faces with the oxide between them, and not of a bonded gate stack.", "check_against_measurements": "This method missed its check: for six elements, differences between mean shifts were 0.32 V off, where 0.25 was allowed and predicting no change gives 0.44. That supports a large change's direction, and not its size. The other quantities are unchecked. No measured shift was compared for P. Measured with Sc alone, in other stacks: −0.05 V for a whole film of its oxide, with fixed charge taken out (Adachi et al., ECS Transactions 11(4), 157, 2007).", "limits": "There is no silicon channel, gate metal or fixed charge, and the layer was put at the interface by hand. The potentials have no explicit long-range electrostatics. PET-MAD's energies favour large dipoles more than r²SCAN's do, so it probably exaggerates differences between layers. The slab's free faces can set its gap. The melt's height is fixed by an assumed volume for each oxide, which the added thickness mostly repeats.", "note": "This is one small glass. Its step scatters from glass to glass by 0.6 to 1.2 V, depending on the layer, so only the mean of many is a prediction. A state's shares are as the DFT code divides it among the atoms, and another division would give other shares.", "zero_of_the_shifts": "The blank only adds HfO₂ to HfO₂, which should shift nothing, yet its vacuum step lies 0.26 ± 0.05 V from that of the stack with no layer, for an unknown cause. So the zero of these shifts is unsure by about that much, and those from the blank were mostly more negative than the measured ones. This layer's mean shift is negative from the blank and positive from the stack with no layer, so the calculation doesn't show which way it moves a threshold.", "threshold_shift_of_all_cells_V": {"mean": -0.219, "standard_error": 0.077, "cells": 128, "mean_from_the_stack_with_no_layer": 0.046}, "r2SCAN": {"vacuum_step_hafnia_less_silica_eV": -3.09, "slab_gap_eV": 2.812, "highest_filled_state_shares": {"Si": 0.03, "O": 0.95, "Hf": 0.01, "Sc": 0.01, "P": 0.0}, "lowest_empty_state_shares": {"Si": 0.0, "O": 0.39, "Hf": 0.52, "Sc": 0.09, "P": 0.0}, "threshold_shift_V": 1.582, "largest_force_left_eV_per_angstrom": 0.085, "dopants": {"P": {"effective_coordination_number": 3.99, "oxygen_bond_angstrom": 1.533, "share_of_its_oxygens_on_Si": 0.5, "share_of_its_oxygens_on_Hf": 0.38}, "Sc": {"effective_coordination_number": 4.41, "oxygen_bond_angstrom": 2.035, "share_of_its_oxygens_on_Si": 0.39, "share_of_its_oxygens_on_Hf": 0.74}}, "Si_O_Si_bridges": 38, "oxygens_on_one_Si": 20, "O_O_bonds": 0}, "structure_from_the_learned_potentials": {"cell_angstrom": [10.5, 10.5, 29.0], "elements": "Si O O O O O O Si O Si O O Si O Si Si O O O O O O O Si O Si Si Si O Si O O Si O Si O O O Si Si O O O O O O Si Si O O O O O O Si Si O O O O O Si Si O O O O Si O Si O Si O Hf Hf O Hf Hf Hf O O Hf Hf O O Hf Hf O Hf O O O O O O O Hf O Hf Hf O O O Hf O O O O O O Hf O O Hf O O O Hf O O O Hf O O O Hf O Hf O O O O O O O Hf Hf O Hf Hf O O O O O Sc O Sc O O P O O P Sc Sc O Sc O O O O Sc O O O", "tags": "0001010101010001011001101010100111000001011010011110001100101100101111101222212122212212112121222111122122112211111112222221122111212121122121111111111111111111111111", "positions_angstrom": [[4.192, 7.309, 6.166], [10.113, 2.678, 6.842], [5.676, 0.878, 5.044], [6.664, 4.362, 14.612], [7.445, 2.252, 6.549], [4.431, 0.668, 15.836], [2.158, 2.069, 6.32], [3.875, 9.015, 11.166], [2.629, 6.923, 5.938], [0.839, 2.094, 12.186], [1.363, 6.406, 8.266], [2.377, 5.887, 10.732], [7.486, 5.762, 8.5], [6.693, 7.176, 8.387], [5.198, 10.013, 5.863], [8.246, 0.341, 9.727], [8.448, 8.192, 6.299], [7.37, 5.404, 10.078], [8.522, 4.999, 12.655], [10.499, 6.681, 5.898], [5.989, 3.708, 5.176], [1.292, 1.622, 10.714], [0.264, 7.579, 10.348], [3.377, 1.341, 7.116], [1.534, 9.561, 15.062], [1.363, 6.176, 6.638], [0.964, 0.54, 14.812], [5.959, 2.256, 5.926], [5.03, 8.458, 10.13], [1.162, 3.162, 7.002], [6.44, 9.789, 6.884], [6.042, 3.363, 10.517], [0.996, 6.239, 9.877], [5.4, 2.135, 13.092], [8.837, 1.728, 7.146], [5.156, 6.067, 5.806], [8.263, 9.516, 8.702], [6.666, 4.734, 7.546], [5.213, 7.354, 9.004], [9.869, 4.57, 11.815], [4.788, 8.552, 5.259], [3.653, 7.707, 12.18], [3.608, 2.651, 10.486], [4.737, 2.256, 7.026], [6.828, 0.646, 10.413], [1.644, 3.34, 8.557], [6.424, 5.077, 5.952], [3.332, 1.666, 16.427], [1.004, 7.483, 16.867], [0.525, 5.176, 12.832], [9.987, 2.954, 11.973], [8.926, 6.031, 7.816], [8.643, 1.626, 8.754], [3.774, 10.405, 6.532], [8.212, 4.638, 14.216], [5.816, 4.914, 10.507], [4.245, 7.67, 7.763], [7.83, 5.786, 5.451], [4.885, 5.807, 9.466], [1.404, 4.589, 6.315], [1.895, 3.129, 12.993], [1.524, 7.992, 15.366], [8.938, 6.659, 6.306], [8.978, 0.225, 6.534], [0.838, 0.819, 13.195], [2.813, 1.052, 8.613], [10.372, 5.065, 10.361], [2.36, 2.255, 9.611], [9.448, 0.032, 10.754], [3.525, 6.129, 11.883], [4.993, 5.416, 11.852], [8.029, 9.513, 7.092], [2.214, 9.595, 18.216], [9.584, 1.594, 23.53], [4.336, 9.428, 22.429], [0.838, 7.989, 23.953], [6.085, 1.593, 23.53], [8.764, 2.066, 16.08], [9.584, 6.844, 23.529], [7.947, 4.651, 20.13], [2.586, 8.311, 22.136], [7.834, 9.431, 22.432], [2.586, 6.841, 23.526], [4.302, 4.372, 20.305], [0.832, 5.548, 23.895], [0.835, 4.177, 22.427], [9.796, 5.706, 19.771], [7.83, 5.55, 23.902], [6.062, 9.899, 15.989], [9.321, 7.408, 18.908], [7.836, 2.743, 23.956], [7.686, 8.755, 16.265], [6.086, 3.063, 22.141], [2.945, 5.381, 13.284], [7.836, 7.992, 23.956], [4.334, 7.989, 23.955], [7.834, 4.18, 22.43], [10.157, 4.881, 17.942], [6.794, 5.561, 16.602], [9.612, 0.665, 19.796], [7.876, 1.665, 20.165], [2.585, 3.061, 22.135], [4.333, 2.74, 23.954], [2.483, 0.317, 19.668], [7.83, 0.301, 23.905], [9.573, 0.342, 21.945], [9.324, 2.172, 18.122], [5.695, 2.158, 18.974], [0.838, 2.739, 23.954], [2.581, 0.337, 21.944], [2.713, 5.753, 19.888], [7.762, 9.563, 20.228], [3.074, 7.486, 15.222], [7.458, 3.17, 18.851], [4.202, 6.96, 19.677], [4.325, 10.135, 20.236], [9.618, 9.866, 18.25], [0.836, 9.427, 22.428], [9.584, 8.315, 22.141], [6.08, 0.34, 21.944], [0.832, 0.298, 23.897], [4.335, 4.178, 22.428], [2.582, 5.586, 21.943], [5.325, 8.527, 14.59], [7.057, 1.227, 15.548], [6.085, 6.841, 23.529], [6.079, 5.59, 21.943], [6.156, 0.4, 19.862], [5.862, 4.634, 18.222], [1.069, 6.919, 19.832], [4.336, 0.298, 23.9], [10.028, 0.713, 15.472], [6.086, 8.314, 22.141], [2.5, 4.516, 18.295], [9.573, 5.59, 21.944], [5.272, 1.63, 11.214], [7.861, 8.656, 18.197], [9.585, 3.065, 22.141], [2.585, 1.592, 23.527], [0.635, 8.488, 18.617], [4.335, 5.547, 23.899], [6.449, 10.168, 18.024], [0.787, 4.352, 20.298], [0.875, 1.673, 19.746], [0.761, 9.7, 20.336], [4.231, 3.47, 18.365], [2.968, 1.723, 18.069], [0.016, 5.802, 15.952], [2.457, 9.292, 10.471], [7.639, 3.658, 16.916], [4.546, 7.701, 15.626], [4.707, 8.517, 16.902], [4.127, 3.102, 16.274], [1.7, 4.555, 13.601], [5.62, 2.591, 14.845], [5.818, 5.945, 19.813], [1.942, 1.588, 15.599], [0.559, 9.434, 10.601], [5.121, 6.281, 15.793], [9.207, 3.433, 14.705], [6.914, 6.845, 18.201], [1.404, 4.524, 15.086], [0.878, 3.315, 18.55], [0.526, 7.101, 14.525], [8.522, 5.828, 15.372], [4.394, 10.375, 11.802]]}, "structure_after_r2SCAN": {"cell_angstrom": [10.5, 10.5, 29.0], "elements": "Si O O O O O O Si O Si O O Si O Si Si O O O O O O O Si O Si Si Si O Si O O Si O Si O O O Si Si O O O O O O Si Si O O O O O O Si Si O O O O O Si Si O O O O Si O Si O Si O Hf Hf O Hf Hf Hf O O Hf Hf O O Hf Hf O Hf O O O O O O O Hf O Hf Hf O O O Hf O O O O O O Hf O O Hf O O O Hf O O O Hf O O O Hf O Hf O O O O O O O Hf Hf O Hf Hf O O O O O Sc O Sc O O P O O P Sc Sc O Sc O O O O Sc O O O", "tags": "0001010101010001011001101010100111000001011010011110001100101100101111101222212122212212112121222111122122112211111112222221122111212121122121111111111111111111111111", "positions_angstrom": [[4.192, 7.309, 6.166], [10.113, 2.678, 6.842], [5.676, 0.878, 5.044], [6.692, 4.615, 14.499], [7.445, 2.252, 6.549], [4.529, 0.986, 15.802], [2.158, 2.069, 6.32], [3.843, 9.068, 11.135], [2.629, 6.923, 5.938], [0.774, 2.204, 12.102], [1.363, 6.406, 8.266], [2.374, 5.975, 10.722], [7.486, 5.762, 8.5], [6.693, 7.176, 8.387], [5.198, 10.013, 5.863], [8.229, 0.35, 9.721], [8.448, 8.192, 6.299], [7.372, 5.423, 10.08], [8.493, 5.174, 12.507], [10.499, 6.681, 5.898], [5.989, 3.708, 5.176], [1.264, 1.668, 10.671], [0.239, 7.642, 10.311], [3.377, 1.341, 7.116], [1.629, 9.81, 14.963], [1.363, 6.176, 6.638], [1.017, 0.775, 14.753], [5.959, 2.256, 5.926], [4.998, 8.452, 10.136], [1.162, 3.162, 7.002], [6.44, 9.789, 6.884], [6.042, 3.426, 10.642], [1.001, 6.314, 9.852], [5.456, 2.118, 13.092], [8.837, 1.728, 7.146], [5.156, 6.067, 5.806], [8.263, 9.516, 8.702], [6.666, 4.734, 7.546], [5.213, 7.354, 9.004], [9.839, 4.684, 11.711], [4.788, 8.552, 5.259], [3.605, 7.806, 12.198], [3.605, 2.667, 10.481], [4.737, 2.256, 7.026], [6.795, 0.655, 10.371], [1.644, 3.34, 8.557], [6.424, 5.077, 5.952], [3.394, 1.985, 16.307], [1.06, 7.786, 16.73], [0.462, 5.301, 12.778], [9.933, 3.069, 11.874], [8.926, 6.031, 7.816], [8.643, 1.626, 8.754], [3.774, 10.405, 6.532], [8.228, 4.862, 14.072], [5.818, 4.973, 10.539], [4.245, 7.67, 7.763], [7.83, 5.786, 5.451], [4.884, 5.807, 9.464], [1.404, 4.589, 6.315], [1.832, 3.259, 12.9], [1.613, 8.243, 15.228], [8.938, 6.659, 6.306], [8.978, 0.225, 6.534], [0.764, 0.986, 13.161], [2.813, 1.052, 8.613], [10.388, 5.134, 10.278], [2.368, 2.268, 9.591], [9.417, 0.078, 10.776], [3.513, 6.234, 11.869], [4.995, 5.546, 11.862], [8.029, 9.513, 7.092], [2.294, 9.976, 18.044], [9.667, 2.029, 23.361], [4.419, 9.863, 22.26], [0.92, 8.424, 23.784], [6.168, 2.028, 23.361], [8.831, 2.345, 15.972], [9.667, 7.279, 23.36], [8.028, 5.033, 19.983], [2.669, 8.746, 21.967], [7.917, 9.866, 22.263], [2.668, 7.276, 23.357], [4.382, 4.769, 20.138], [0.915, 5.983, 23.726], [0.918, 4.612, 22.258], [9.882, 6.094, 19.604], [7.913, 5.985, 23.733], [6.131, 10.194, 15.807], [9.404, 7.787, 18.762], [7.919, 3.178, 23.787], [7.779, 9.085, 16.098], [6.168, 3.498, 21.972], [2.909, 5.478, 13.254], [7.919, 8.427, 23.788], [4.417, 8.424, 23.786], [7.916, 4.615, 22.261], [10.218, 5.231, 17.799], [6.883, 5.869, 16.435], [9.685, 1.047, 19.623], [7.936, 2.029, 20.021], [2.668, 3.496, 21.966], [4.416, 3.175, 23.786], [2.556, 0.688, 19.5], [7.913, 0.736, 23.736], [9.656, 0.776, 21.776], [9.396, 2.53, 18.022], [5.765, 2.512, 18.802], [0.92, 3.174, 23.785], [2.664, 0.772, 21.775], [2.802, 6.145, 19.707], [7.849, 9.949, 20.067], [3.149, 7.71, 15.114], [7.533, 3.533, 18.72], [4.296, 7.338, 19.48], [4.398, 10.512, 20.094], [9.687, 10.233, 18.087], [0.918, 9.862, 22.259], [9.667, 8.75, 21.972], [6.163, 0.775, 21.776], [0.915, 0.733, 23.728], [4.418, 4.613, 22.258], [2.665, 6.021, 21.774], [5.36, 8.834, 14.422], [7.146, 1.505, 15.455], [6.168, 7.276, 23.36], [6.162, 6.024, 21.774], [6.229, 0.757, 19.676], [5.945, 4.98, 18.062], [1.157, 7.307, 19.654], [4.418, 0.733, 23.731], [10.138, 0.978, 15.524], [6.169, 8.749, 21.972], [2.577, 4.892, 18.136], [9.656, 6.025, 21.775], [5.272, 1.657, 11.192], [7.946, 9.013, 18.024], [9.668, 3.5, 21.972], [2.668, 2.026, 23.358], [0.714, 8.866, 18.434], [4.418, 5.982, 23.73], [6.481, 10.463, 17.863], [0.88, 4.75, 20.141], [0.955, 2.055, 19.599], [0.84, 10.084, 20.164], [4.306, 3.842, 18.187], [3.023, 2.099, 17.942], [0.065, 6.078, 15.794], [2.432, 9.333, 10.426], [7.738, 3.979, 16.784], [4.621, 7.985, 15.463], [4.786, 8.787, 16.745], [4.159, 3.428, 16.127], [1.646, 4.671, 13.525], [5.67, 2.836, 14.741], [5.91, 6.324, 19.629], [2.043, 1.838, 15.449], [0.528, 9.508, 10.422], [5.234, 6.58, 15.602], [9.21, 3.644, 14.548], [7.034, 7.17, 18.021], [1.349, 4.662, 15.016], [0.963, 3.686, 18.4], [0.63, 7.339, 14.382], [8.591, 6.08, 15.184], [4.355, 10.431, 11.764]]}, "run_times": ["melt and quench of 2 cells with the learned potential PET-MAD, 64 runs (166 atoms): 2,189 to 5,757 s each on 4 vCPUs (AMD EPYC, Intel Xeon).", "r²SCAN relaxation, 128 runs (166 atoms): 149 to 872 s each on 16 vCPUs (AMD EPYC, Intel Xeon).", "HSE06 single point, 4 runs (166 atoms): 520 to 951 s each on 16 vCPUs (AMD EPYC, Intel Xeon)."]}